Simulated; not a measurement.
{"subject": "A step of wet etching: the Si–O bond of Si(OH)₂F–OSi(OH)₃, attacked in water by H₃PO₄ with H₃O⁺, with 3 further water molecules", "context": "The cluster is a free molecule that stands for one site of SiO₂, with no lattice to hold it. The etchant is met in hot phosphoric acid. Clusters and etchants are crossed systematically, so this needn't be a workable etch, and one step's rate isn't a film's etch rate.", "cluster_smiles": "O[Si](O)(O)[O:2][Si:1](O)(O)F", "etchant_smiles": "[OH:3]P(O)(O)=O.[OH3+]", "numbered_atoms": "1 is the centre, 2 leaves it, and 3 or an atom like it attacks. Protons on N, O, S and halogens are free to move, so the names are of the starting forms.", "total_charge": 1, "method": {"search": "A learned potential (OrbMol-v2), with a correction for the solvent that we fitted to DFT, searched at random for the complexes, intermediates and saddles, with protons passing directly or by way of the other molecules. It kept only paths on which the named etchant breaks the named bond, though a water may bind the centre too, and which leave the cluster's other bonds whole. So an attack by another of the molecules, on another bond or on a capping group may be faster. Most of that search ran on a quicker network that we taught to copy the potential, which then refined the lowest. All structures are closed shells, so no path by way of radicals, or of the solid's own electrons and holes, was searched.", "structures_and_vibrations": "B3LYP-D4 in PySCF, in a C-PCM continuum of water with SMD's radii (but at least 2 Å for metals), then converged the lowest candidates, followed each saddle downhill to both its ends by relaxations in short steps, and gave the vibrations, by differences of its forces. Its basis is def2-SVP on H to F, and def2-TZVP on heavier atoms without the main groups' f functions, with diffuse functions on N, chalcogens and halogens. Every structure, vibration and energy here is from DFT or beyond. ", "energies": "Final energies are single points by PySCF, in the def2-TZVPD basis with density fitting, in SMD's continuum of water at 25 °C, with SMD18's radii for Br and I and at least 2 Å for each metal. Elements past Kr have def2's scalar-relativistic core potentials, and there is no other relativity, no spin–orbit coupling and no counterpoise correction. The second continuum is C-PCM, with 1.2 times the van der Waals radii (1.32 Å for H, and at least 2.4 Å for metals) and no surface tensions. The values in a vacuum are on the same structures. There most ions with two or more negative charges don't bind their last electrons, which only the basis holds in. CCSD(T) is a composite estimate of its basis limit in a vacuum, with ωB97M-V's solvation energy added: Hartree–Fock in quadruple zeta, MP2's correlation extrapolated from triple and quadruple zeta (both by PySCF), and Psi4's DLPNO-CCSD(T) less its local MP2 in triple zeta, with its normal cut-offs, but for a tight one on pairs and looser ones on triples. The bases are jun-cc-pV(n+d)Z for H, B to F and Al to Cl, cc-pwCVnZ for the d block, and aug-cc-pwCVnZ less its highest diffuse shell for the heavier p block, with core potentials from Cu on. The d block's outer cores and the heavier p block's d shells are correlated, and other cores are frozen. On 14 small reactions of ours, the local approximation was 0.014 eV (0.6% of their mean size) from canonical CCSD(T) on average, and at most 0.04 eV (3%), and bound every complex a little too weakly. ωB97M-V was repeated in def2-QZVPPD, as a check of the basis. Psi4 repeated ωB97M-V as a second code, with PCMSolver's IEF-PCM on the same spheres, in the median of five tilings. It began from PySCF's orbitals in a small basis, and took from PySCF SMD's surface tensions and any core potentials' integrals.", "charges_and_bond_orders": "Charges, Wiberg's bond orders (both in intrinsic atomic orbitals) and frontier levels are ωB97M-V's in SMD. Atoms are numbered by their lines in that point's own structure, and angles are in degrees.", "free_energies": "A free energy adds to each method's energy the zero-point and thermal terms of a rigid rotor and harmonic oscillator, with Grimme's free-rotor entropy for soft modes, at 1 mol/L. Each state is the lowest arrangement that was found for it, with no symmetry number or entropy of conformers, so values are for one bond. Changes of conformer and of hydrogen bonds, the moves of protons away from an intermediate's centre or within the reactants' and products' complexes, and a metal's uptake of water are all taken to be fast.", "barriers_and_rates": "The barrier is the largest rise in free energy along the path, from the separate reactants, their complex, or any intermediate that is reached before that rise's top. B3LYP-D4, with estimated thermal terms, judges which minima off the path are so reached. But where such a minimum seemed deep enough to raise the barrier, and its way in lay within about 30 kJ/mol of that top, ωB97M-V at 25 °C settles it for all methods. Every method's barrier is along the path that is lowest by ωB97M-V, which needn't be its own lowest. Rates are Eyring's, with no tunnelling or recrossing. The continuum is that of pure water at 25 °C at every temperature, which is a rough stand-in for a hot or concentrated bath, and its own entropy is counted in the energy. Bringing molecules together costs a gas's entropy here, so a barrier from the separate reactants probably grows too fast with temperature, by roughly 15 kJ/mol in 100 K, and these rates give no reliable activation energy."}, "known_errors": "These calculations missed their check against measurements, in every method. On 31 measured rates of molecules in water, ωB97M-V's barriers are 13 kJ/mol (17%) off on average, which is over a hundredfold in rate. It orders 49 of 53 clearly different pairs of molecules' rates rightly, but its differences are about as far off as the measured ones are large. Against 19 etch rates of Si, Ge and their compounds, each taken as one site's barrier, it's 27 kJ/mol (30%) off, and orders only 16 of 21 clear pairs rightly, so it doesn't predict selectivities. Its 22 activation energies are 30 kJ/mol (51%) too low on average. No molecule tested an oxidation, fluoride's attack on Si, or any bond of Si or Ge but Si–O, and nothing tested HfO₂, ZrO₂, a low-k film or any III–V compound but AlN. For Si–O bonds, ωB97M-V's barriers are 13 kJ/mol (19%) too high on average for four methylsiloxanes with H₃O⁺ and OH⁻, but 30 (30%) too low against six etch rates of silica. In our own tests, three new searches in place of the one, with an earlier and less thorough way of following them up, moved 102 barriers by 4 kJ/mol (6%) on average, 13 of them by over 10, and by at most 26. Converging and vibrating the structures again in a triple-zeta basis on every atom moved 21 smaller cases' barriers by 1.2 kJ/mol (1.4%) on average, and by at most 4. The forces leave out the grid's response. Adding it, on a finer grid, moved 34 structures' free energies by 0.3 kJ/mol on average (0.4% of a typical barrier), and by at most 3.", "separate_reactants": {"about": "The zero of every level is the cluster alone at 1 mol/L, and the etchant together with its waters at 1 mol/L, each in the continuum. That leaves out the coming together of H₃PO₄ and H₃O⁺ from a dilute bath, whose free energy is +10 kJ/mol by ωB97M-V at 1 mol/L, from three waters round each. The etchant's waters are arranged as in a further search, for forms with fewer hydrogen bonds, whose softer vibrations lower the free energy. ", "cluster": {"centre": "Si6", "centre's_charge": 2.04, "centre's_neighbours": [{"atoms": "Si6–O5", "group": "O(Si), which leaves", "length_ang": 1.609, "bond_order": 0.73, "charge": -1.03, "hydrogen_bonds_accepted": 0}, {"atoms": "Si6–O7", "group": "OH", "length_ang": 1.621, "bond_order": 0.78, "charge": -0.91, "hydrogen_bonds_accepted": 0, "angle_from_the_leaving_atom": 114}, {"atoms": "Si6–O8", "group": "OH", "length_ang": 1.618, "bond_order": 0.78, "charge": -0.91, "hydrogen_bonds_accepted": 0, "angle_from_the_leaving_atom": 109}, {"atoms": "Si6–F9", "group": "F", "length_ang": 1.608, "bond_order": 0.63, "charge": -0.58, "hydrogen_bonds_accepted": 0, "angle_from_the_leaving_atom": 106}], "highest_filled_eV": -11.588, "lowest_empty_eV": 0.46, "imaginary_modes_counted_as_real_per_cm": ["20i"]}, "etchant_with_its_waters": {"molecules": "H₄PO₄⁺ + 4 H₂O", "highest_filled_eV": -12.009, "imaginary_modes_counted_as_real_per_cm": ["22i"]}}, "mechanism": "associative: the centre takes a new group, and the bond breaks afterwards", "lowest_path_found": [{"point": "the reactants' complex", "molecules": "Si₂H₅O₆F + H₃PO₄ + H₃O⁺ + 3 H₂O", "free_energy_at_25_C_kJ_per_mol": {"ωB97M-V": 18.0, "PBE0-D3(BJ)": 5.2, "r²SCAN-D4": 7.8, "LC-ωPBE-D3(BJ)": 19.3, "ωB97M-V in C-PCM": 28.4}, "energy_without_thermal_terms_by_ωB97M-V_kJ_per_mol": -88.8, "centre": "Si6", "centre's_charge": 2.01, "centre's_neighbours": [{"atoms": "Si6–O5", "group": "O(Si), which leaves", "length_ang": 1.622, "bond_order": 0.7, "charge": -1.02, "hydrogen_bonds_accepted": 0}, {"atoms": "Si6–O7", "group": "OH", "length_ang": 1.616, "bond_order": 0.79, "charge": -0.93, "hydrogen_bonds_accepted": 0, "angle_from_the_leaving_atom": 109}, {"atoms": "Si6–O8", "group": "OH", "length_ang": 1.616, "bond_order": 0.79, "charge": -0.93, "hydrogen_bonds_accepted": 0, "angle_from_the_leaving_atom": 113}, {"atoms": "Si6–F9", "group": "F", "length_ang": 1.605, "bond_order": 0.62, "charge": -0.59, "hydrogen_bonds_accepted": 0, "angle_from_the_leaving_atom": 105}]}, {"point": "saddle 1", "what": "Between the two ends of its descents, Si6–O14 forms.", "unstable_mode_per_cm": "164i", "that_mode_mostly_changes": ["Si6–O14"], "free_energy_at_25_C_kJ_per_mol": {"ωB97M-V": 58.1, "PBE0-D3(BJ)": 53.0, "r²SCAN-D4": 51.2, "LC-ωPBE-D3(BJ)": 62.2, "ωB97M-V in C-PCM": 69.2}, "energy_without_thermal_terms_by_ωB97M-V_kJ_per_mol": -52.8, "centre": "Si6", "centre's_charge": 1.98, "centre's_neighbours": [{"atoms": "Si6–O5", "group": "O(Si), which leaves", "length_ang": 1.615, "bond_order": 0.73, "charge": -1.01, "hydrogen_bonds_accepted": 0}, {"atoms": "Si6–O7", "group": "OH", "length_ang": 1.667, "bond_order": 0.68, "charge": -0.84, "hydrogen_bonds_accepted": 2, "angle_from_the_leaving_atom": 115}, {"atoms": "Si6–O8", "group": "OH", "length_ang": 1.643, "bond_order": 0.74, "charge": -0.87, "hydrogen_bonds_accepted": 1, "angle_from_the_leaving_atom": 119}, {"atoms": "Si6–F9", "group": "F", "length_ang": 1.642, "bond_order": 0.58, "charge": -0.61, "hydrogen_bonds_accepted": 0, "angle_from_the_leaving_atom": 99}, {"atoms": "Si6–O14", "group": "O(P)", "length_ang": 2.266, "bond_order": 0.22, "charge": -0.99, "hydrogen_bonds_accepted": 1, "angle_from_the_leaving_atom": 83}]}, {"point": "intermediate 1", "what": "an adduct", "molecules": "Si₂H₈PO₁₀F + H₃O⁺ + 3 H₂O", "free_energy_at_25_C_kJ_per_mol": {"ωB97M-V": 45.3, "PBE0-D3(BJ)": 36.5, "r²SCAN-D4": 35.3, "LC-ωPBE-D3(BJ)": 43.8, "ωB97M-V in C-PCM": 52.5}, "energy_without_thermal_terms_by_ωB97M-V_kJ_per_mol": -65.5, "centre": "Si6", "centre's_charge": 1.94, "centre's_neighbours": [{"atoms": "Si6–O5", "group": "O(Si), which leaves", "length_ang": 1.642, "bond_order": 0.67, "charge": -1.01, "hydrogen_bonds_accepted": 0}, {"atoms": "Si6–O7", "group": "OH", "length_ang": 1.699, "bond_order": 0.64, "charge": -0.84, "hydrogen_bonds_accepted": 2, "angle_from_the_leaving_atom": 117}, {"atoms": "Si6–O8", "group": "OH", "length_ang": 1.669, "bond_order": 0.71, "charge": -0.86, "hydrogen_bonds_accepted": 1, "angle_from_the_leaving_atom": 120}, {"atoms": "Si6–F9", "group": "F", "length_ang": 1.694, "bond_order": 0.52, "charge": -0.64, "hydrogen_bonds_accepted": 0, "angle_from_the_leaving_atom": 93}, {"atoms": "Si6–O14", "group": "O(P)", "length_ang": 1.835, "bond_order": 0.44, "charge": -0.97, "hydrogen_bonds_accepted": 0, "angle_from_the_leaving_atom": 90}]}, {"point": "saddle 2", "what": "Between the two ends of its descents, H28 moves from O15 to O5.", "unstable_mode_per_cm": "513i", "that_mode_mostly_changes": ["O15–H28", "O5–H28"], "free_energy_at_25_C_kJ_per_mol": {"ωB97M-V": 69.2, "PBE0-D3(BJ)": 63.1, "r²SCAN-D4": 57.7, "LC-ωPBE-D3(BJ)": 68.5, "ωB97M-V in C-PCM": 85.1}, "energy_without_thermal_terms_by_ωB97M-V_kJ_per_mol": -32.9, "centre": "Si6", "centre's_charge": 1.94, "centre's_neighbours": [{"atoms": "Si6–O5", "group": "OH(Si), which leaves", "length_ang": 1.931, "bond_order": 0.38, "charge": -0.91, "hydrogen_bonds_accepted": 0}, {"atoms": "Si6–O7", "group": "OH", "length_ang": 1.652, "bond_order": 0.72, "charge": -0.89, "hydrogen_bonds_accepted": 0, "angle_from_the_leaving_atom": 85}, {"atoms": "Si6–O8", "group": "OH", "length_ang": 1.642, "bond_order": 0.76, "charge": -0.9, "hydrogen_bonds_accepted": 0, "angle_from_the_leaving_atom": 89}, {"atoms": "Si6–F9", "group": "F", "length_ang": 1.689, "bond_order": 0.52, "charge": -0.61, "hydrogen_bonds_accepted": 1, "angle_from_the_leaving_atom": 178}, {"atoms": "Si6–O12", "group": "O(P)", "length_ang": 1.68, "bond_order": 0.6, "charge": -0.97, "hydrogen_bonds_accepted": 0, "angle_from_the_leaving_atom": 87}], "other_changing_bonds": [{"atoms": "O5–H28", "length_ang": 1.17, "bond_order": 0.45}, {"atoms": "O15–H28", "length_ang": 1.264, "bond_order": 0.37}]}, {"point": "intermediate 2", "what": "an adduct", "molecules": "Si₂H₈PO₁₀F + H₃O⁺ + 3 H₂O", "free_energy_at_25_C_kJ_per_mol": {"ωB97M-V": 61.0, "PBE0-D3(BJ)": 58.2, "r²SCAN-D4": 57.2, "LC-ωPBE-D3(BJ)": 62.0, "ωB97M-V in C-PCM": 72.1}, "energy_without_thermal_terms_by_ωB97M-V_kJ_per_mol": -43.0, "centre": "Si6", "centre's_charge": 1.94, "centre's_neighbours": [{"atoms": "Si6–O5", "group": "OH(Si), which leaves", "length_ang": 1.943, "bond_order": 0.34, "charge": -0.84, "hydrogen_bonds_accepted": 0}, {"atoms": "Si6–O7", "group": "OH", "length_ang": 1.642, "bond_order": 0.76, "charge": -0.9, "hydrogen_bonds_accepted": 0, "angle_from_the_leaving_atom": 85}, {"atoms": "Si6–O8", "group": "OH", "length_ang": 1.647, "bond_order": 0.73, "charge": -0.89, "hydrogen_bonds_accepted": 0, "angle_from_the_leaving_atom": 84}, {"atoms": "Si6–F9", "group": "F", "length_ang": 1.691, "bond_order": 0.52, "charge": -0.6, "hydrogen_bonds_accepted": 1, "angle_from_the_leaving_atom": 178}, {"atoms": "Si6–O12", "group": "O(P)", "length_ang": 1.674, "bond_order": 0.62, "charge": -0.97, "hydrogen_bonds_accepted": 0, "angle_from_the_leaving_atom": 87}]}, {"point": "saddle 3", "what": "Between the two ends of its descents, Si6–O5 breaks.", "unstable_mode_per_cm": "85i", "that_mode_mostly_changes": ["O5–Si6"], "free_energy_at_25_C_kJ_per_mol": {"ωB97M-V": 61.0, "PBE0-D3(BJ)": 59.0, "r²SCAN-D4": 58.6, "LC-ωPBE-D3(BJ)": 64.1, "ωB97M-V in C-PCM": 73.1}, "energy_without_thermal_terms_by_ωB97M-V_kJ_per_mol": -40.7, "centre": "Si6", "centre's_charge": 1.97, "centre's_neighbours": [{"atoms": "Si6–O5", "group": "OH(Si), which leaves", "length_ang": 2.245, "bond_order": 0.2, "charge": -0.87, "hydrogen_bonds_accepted": 0}, {"atoms": "Si6–O7", "group": "OH", "length_ang": 1.624, "bond_order": 0.79, "charge": -0.89, "hydrogen_bonds_accepted": 0, "angle_from_the_leaving_atom": 84}, {"atoms": "Si6–O8", "group": "OH", "length_ang": 1.634, "bond_order": 0.75, "charge": -0.89, "hydrogen_bonds_accepted": 0, "angle_from_the_leaving_atom": 79}, {"atoms": "Si6–F9", "group": "F", "length_ang": 1.647, "bond_order": 0.56, "charge": -0.59, "hydrogen_bonds_accepted": 1, "angle_from_the_leaving_atom": 179}, {"atoms": "Si6–O12", "group": "O(P)", "length_ang": 1.655, "bond_order": 0.65, "charge": -0.97, "hydrogen_bonds_accepted": 0, "angle_from_the_leaving_atom": 82}]}, {"point": "the products' complex", "molecules": "SiH₄PO₆F + SiH₄O₄ + H₃O⁺ + 3 H₂O", "free_energy_at_25_C_kJ_per_mol": {"ωB97M-V": 41.9, "PBE0-D3(BJ)": 31.3, "r²SCAN-D4": 34.0, "LC-ωPBE-D3(BJ)": 43.7, "ωB97M-V in C-PCM": 52.6}, "energy_without_thermal_terms_by_ωB97M-V_kJ_per_mol": -64.0, "centre": "Si6", "centre's_charge": 2.02, "centre's_neighbours": [{"atoms": "Si6–O5", "group": "OH(Si), which leaves", "length_ang": 3.491, "bond_order": 0, "charge": -0.9, "hydrogen_bonds_accepted": 1}, {"atoms": "Si6–O7", "group": "OH", "length_ang": 1.602, "bond_order": 0.82, "charge": -0.92, "hydrogen_bonds_accepted": 0}, {"atoms": "Si6–O8", "group": "OH", "length_ang": 1.621, "bond_order": 0.77, "charge": -0.9, "hydrogen_bonds_accepted": 1}, {"atoms": "Si6–F9", "group": "F", "length_ang": 1.596, "bond_order": 0.65, "charge": -0.57, "hydrogen_bonds_accepted": 0}, {"atoms": "Si6–O12", "group": "O(P)", "length_ang": 1.647, "bond_order": 0.66, "charge": -0.98, "hydrogen_bonds_accepted": 0}]}], "barrier": {"at_25_C_kJ_per_mol": {"ωB97M-V": 69.2, "PBE0-D3(BJ)": 63.1, "r²SCAN-D4": 58.6, "LC-ωPBE-D3(BJ)": 68.5, "ωB97M-V in C-PCM": 85.1}, "range_over_the_methods_kJ_per_mol": 26.5, "that_range_as_percent_of_ωB97M-V's_barrier": 38, "by_ωB97M-V_it_runs": "from the separate reactants to saddle 2", "its_parts_by_ωB97M-V_kJ_per_mol": {"energy_in_a_vacuum": -10.8, "the_continuum": -22.1, "zero_point_energy": 23.4, "thermal_enthalpy": -14.0, "minus_T_times_entropy": 92.7}, "the_same_rise_by_the_structures'_B3LYP-D4_kJ_per_mol": 52.8, "the_same_rise_in_repeats_kJ_per_mol": {"ωB97M-V/def2-QZVPPD": 74.6, "ωB97M-V by Psi4": 70.9}}, "rates": [{"celsius": 25, "barrier_by_ωB97M-V_kJ_per_mol": 69.2, "log10_of_the_rate_per_second_with_1_mol_per_L_of_etchant_with_its_parts_together": {"ωB97M-V": 0.7, "PBE0-D3(BJ)": 1.7, "r²SCAN-D4": 2.5, "LC-ωPBE-D3(BJ)": 0.8, "ωB97M-V in C-PCM": -2.1}}, {"celsius": 80, "barrier_by_ωB97M-V_kJ_per_mol": 84.9, "log10_of_the_rate_per_second_with_1_mol_per_L_of_etchant_with_its_parts_together": {"ωB97M-V": 0.3, "PBE0-D3(BJ)": 1.2, "r²SCAN-D4": 2.0, "LC-ωPBE-D3(BJ)": 0.4, "ωB97M-V in C-PCM": -2.0}}, {"celsius": 160, "barrier_by_ωB97M-V_kJ_per_mol": 107.5, "log10_of_the_rate_per_second_with_1_mol_per_L_of_etchant_with_its_parts_together": {"ωB97M-V": 0.0, "PBE0-D3(BJ)": 0.7, "r²SCAN-D4": 1.4, "LC-ωPBE-D3(BJ)": 0.1, "ωB97M-V in C-PCM": -1.9}}], "another_path": {"mechanism": "associative: the centre takes a new group, and the bond breaks afterwards", "points": ["the reactants' complex", "saddle 1", "intermediate 1", {"point": "saddle 4", "what": "Between the two ends of its descents, Si6–O5 breaks and H28 moves from O15 to O5.", "unstable_mode_per_cm": "466i", "that_mode_mostly_changes": ["O15–H28", "O5–H28"], "free_energy_at_25_C_kJ_per_mol": {"ωB97M-V": 69.5, "PBE0-D3(BJ)": 63.8, "r²SCAN-D4": 58.2, "LC-ωPBE-D3(BJ)": 69.4, "ωB97M-V in C-PCM": 84.8}, "energy_without_thermal_terms_by_ωB97M-V_kJ_per_mol": -32.0, "centre": "Si6", "centre's_charge": 1.94, "centre's_neighbours": [{"atoms": "Si6–O5", "group": "OH(Si), which leaves", "length_ang": 1.933, "bond_order": 0.38, "charge": -0.91, "hydrogen_bonds_accepted": 0}, {"atoms": "Si6–O7", "group": "OH", "length_ang": 1.652, "bond_order": 0.72, "charge": -0.89, "hydrogen_bonds_accepted": 0, "angle_from_the_leaving_atom": 85}, {"atoms": "Si6–O8", "group": "OH", "length_ang": 1.642, "bond_order": 0.76, "charge": -0.9, "hydrogen_bonds_accepted": 0, "angle_from_the_leaving_atom": 89}, {"atoms": "Si6–F9", "group": "F", "length_ang": 1.689, "bond_order": 0.52, "charge": -0.61, "hydrogen_bonds_accepted": 1, "angle_from_the_leaving_atom": 178}, {"atoms": "Si6–O12", "group": "O(P)", "length_ang": 1.68, "bond_order": 0.6, "charge": -0.97, "hydrogen_bonds_accepted": 0, "angle_from_the_leaving_atom": 87}], "other_changing_bonds": [{"atoms": "O5–H28", "length_ang": 1.163, "bond_order": 0.46}, {"atoms": "O15–H28", "length_ang": 1.272, "bond_order": 0.36}]}, "the products' complex"], "barrier_at_25_C_kJ_per_mol": {"ωB97M-V": 69.5, "PBE0-D3(BJ)": 63.8, "r²SCAN-D4": 58.2, "LC-ωPBE-D3(BJ)": 69.4, "ωB97M-V in C-PCM": 84.8}}, "net_reaction": {"about": "That bond's reaction with the neutral reagent, between separate molecules in the continuum with no explicit water, each at 1 mol/L but for water, which is pure. Against eight measured equilibria, ωB97M-V's net reactions are 28 kJ/mol (109%) too favourable for the four in which HF replaces a borate's OH, and 6 (47%) off on average for the rest.", "smiles": "O=P(O)(O)O + O[Si](O)(O)O[Si](O)(O)F >> O=P(O)(O)O[Si](O)(O)F + O[Si](O)(O)O", "free_energy_at_25_C_kJ_per_mol": {"ωB97M-V": 15.3, "PBE0-D3(BJ)": 15.3, "r²SCAN-D4": 15.9, "LC-ωPBE-D3(BJ)": 15.0, "CCSD(T)": 15.6, "ωB97M-V in C-PCM": 17.3}, "energy_without_thermal_terms_by_ωB97M-V_kJ_per_mol": 14.6}, "starts_in_the_search": 10214, "series": ["Si–OSi(OH)₃, with OH or F on the centre, in which what changes is the number of F groups on the centre", "M(OH)₂F–OM(OH)₃, in which what changes is the element M", "Si(OH)₂F–OSi(OH)₃ with each etchant"], "structures_ang": {"the separate cluster": ["O -1.373 -2.008 1.056", "Si -1.193 -0.834 -0.059", "O -0.459 -1.336 -1.431", "O -2.723 -0.322 -0.278", "O -0.245 0.373 0.488", "Si 1.176 1.127 0.499", "O 1.483 1.993 -0.837", "O 2.341 0.025 0.709", "F 1.125 2.130 1.755", "H -0.593 -2.498 1.358", "H -0.848 -2.066 -1.935", "H -2.898 0.391 -0.910", "H 0.929 2.752 -1.075", "H 3.277 0.275 0.660"], "the reactants' complex": ["O 3.249 -0.977 -2.176", "Si 2.124 -0.581 -1.073", "O 0.588 -0.633 -1.616", "O 2.220 -1.710 0.120", "O 2.365 0.922 -0.528", "Si 2.057 2.168 0.465", "O 1.115 3.238 -0.297", "O 1.505 1.706 1.912", "F 3.481 2.852 0.746", "O -1.315 0.922 -0.780", "P -1.860 0.655 0.663", "O -0.758 0.325 1.632", "O -2.681 1.924 1.032", "O -2.958 -0.458 0.616", "O 0.128 -2.065 1.682", "O -0.720 -2.858 -2.246", "O -1.858 -2.838 0.221", "O -1.188 4.075 0.939", "H 3.471 -0.359 -2.889", "H 0.161 -1.489 -1.903", "H 3.079 -1.947 0.504", "H 0.302 3.579 0.151", "H 0.646 1.207 1.910", "H -0.574 0.316 -1.105", "H -0.605 -2.514 1.133", "H -2.150 2.787 1.016", "H 0.955 -2.026 1.110", "H -0.196 -1.092 1.752", "H -2.608 -1.391 0.460", "H -0.176 -3.641 -2.438", "H -1.305 -2.758 -3.015", "H -2.364 -3.641 0.425", "H -1.527 -2.932 -0.710", "H -1.603 4.813 0.461", "H -0.998 4.423 1.827"], "saddle 1": ["O -1.207 -2.692 -1.711", "Si -0.451 -2.460 -0.273", "O -1.415 -1.690 0.798", "O -0.024 -3.882 0.398", "O 0.827 -1.520 -0.606", "Si 1.785 -0.233 -0.424", "O 1.198 1.193 -1.056", "O 2.806 -0.176 0.862", "F 2.888 -0.553 -1.597", "O 0.390 2.825 0.923", "P -0.094 1.628 1.830", "O 0.481 1.869 3.250", "O -1.630 1.757 2.061", "O 0.296 0.323 1.192", "O -1.528 -0.652 -3.506", "O -1.383 1.255 -1.887", "O 2.932 1.191 3.276", "O -2.907 0.549 0.107", "H -1.855 -3.407 -1.807", "H -0.921 -0.943 1.217", "H 0.475 -4.527 -0.126", "H 1.699 1.542 -1.813", "H 3.727 -0.397 0.646", "H 0.737 2.490 0.058", "H 1.492 1.656 3.325", "H -2.201 1.357 1.331", "H -1.433 0.473 -2.594", "H -1.393 -1.452 -2.943", "H -0.800 -0.653 -4.148", "H -0.451 1.270 -1.539", "H -2.000 1.009 -1.120", "H 2.963 0.706 2.418", "H 3.545 1.937 3.176", "H -2.676 -0.392 0.277", "H -3.871 0.597 0.002"], "intermediate 1": ["O -1.159 -2.747 -1.748", "Si -0.524 -2.442 -0.265", "O -1.749 -1.826 0.640", "O -0.025 -3.784 0.516", "O 0.690 -1.432 -0.549", "Si 1.606 -0.098 -0.271", "O 1.141 1.331 -1.064", "O 2.824 -0.136 0.869", "F 2.687 -0.471 -1.521", "O 0.329 2.904 0.907", "P -0.009 1.652 1.797", "O 0.615 1.844 3.188", "O -1.532 1.609 2.076", "O 0.466 0.403 1.077", "O -1.462 -0.670 -3.526", "O -1.376 1.307 -1.972", "O 2.997 1.105 3.265", "O -2.816 0.595 0.075", "H -1.871 -3.400 -1.834", "H -1.619 -1.740 1.598", "H 0.799 -4.217 0.247", "H 1.673 1.545 -1.848", "H 3.690 -0.378 0.506", "H 0.673 2.618 0.017", "H 1.641 1.587 3.266", "H -2.111 1.278 1.307", "H -1.400 0.498 -2.641", "H -1.326 -1.468 -2.959", "H -0.731 -0.672 -4.164", "H -0.439 1.366 -1.622", "H -1.975 1.064 -1.189", "H 3.036 0.635 2.391", "H 3.627 1.841 3.198", "H -2.587 -0.358 0.221", "H -3.782 0.657 0.010"], "saddle 2": ["O 2.109 -1.949 -1.499", "Si 1.663 -0.377 -1.400", "O 2.858 0.515 -2.038", "O 0.213 -0.257 -2.164", "O 1.325 0.018 0.164", "Si 0.947 1.760 0.905", "O 1.266 2.330 -0.613", "O 2.075 1.493 2.069", "F 0.566 3.281 1.534", "O -1.830 0.912 -0.956", "P -1.901 0.648 0.589", "O -0.598 1.193 1.239", "O -3.059 1.535 1.114", "O -2.104 -0.799 0.926", "O 0.475 -1.723 1.633", "O 0.370 -3.693 -0.270", "O -1.914 -2.682 -0.740", "O -2.209 3.873 1.726", "H 3.028 -2.197 -1.310", "H 2.770 1.471 -1.872", "H 0.135 -0.409 -3.118", "H 1.171 3.286 -0.738", "H 2.581 0.671 1.994", "H -1.106 0.438 -1.462", "H -0.487 -1.513 1.643", "H -2.781 2.503 1.339", "H 0.528 -2.585 1.155", "H 0.964 -0.843 0.870", "H -1.920 -2.314 -1.643", "H -0.992 -3.130 -0.587", "H 0.489 -4.653 -0.341", "H -2.011 -1.888 -0.074", "H 1.054 -3.264 -0.836", "H -2.438 4.562 1.082", "H -1.235 3.787 1.677"], "intermediate 2": ["O 2.148 -2.046 -1.360", "Si 1.845 -0.469 -1.203", "O 3.254 0.299 -1.423", "O 0.636 0.034 -2.196", "O 1.232 -0.181 0.327", "Si 0.709 1.483 1.183", "O 1.462 0.885 2.513", "O 1.469 2.170 -0.107", "F 0.273 2.955 1.892", "O -1.499 1.377 -1.400", "P -2.046 0.858 -0.020", "O -0.880 0.984 1.010", "O -3.146 1.874 0.390", "O -2.594 -0.526 -0.071", "O 0.657 -2.241 1.795", "O -0.104 -3.446 -1.992", "O -1.369 -2.712 0.174", "O -2.223 4.066 1.332", "H 1.394 -2.636 -1.609", "H 3.258 1.239 -1.172", "H 0.771 0.044 -3.157", "H 1.409 1.446 3.301", "H 1.441 3.137 -0.158", "H -0.724 0.864 -1.772", "H 1.333 -2.939 1.841", "H -2.808 2.785 0.733", "H 0.449 -2.006 2.716", "H 1.059 -0.991 0.914", "H -0.628 -2.582 0.842", "H -0.046 -4.412 -2.074", "H -0.488 -3.136 -2.830", "H -0.933 -2.982 -0.699", "H -1.852 -1.800 0.055", "H -2.158 4.776 0.673", "H -1.299 3.829 1.551"], "saddle 3": ["O 0.613 0.039 -2.206", "Si 1.825 -0.539 -1.243", "O 2.116 -2.103 -1.547", "O 3.237 0.236 -1.465", "O 1.257 -0.310 0.285", "Si 0.772 1.631 1.303", "O 1.565 0.982 2.562", "O 1.550 2.167 -0.031", "F 0.411 3.070 2.017", "O -1.370 1.487 -1.311", "P -1.947 0.997 0.061", "O -0.779 1.089 1.106", "O -3.011 2.052 0.464", "O -2.542 -0.366 0.026", "O 0.483 -2.367 1.767", "O -0.255 -3.344 -2.144", "O -1.481 -2.654 0.061", "O -2.066 4.293 1.279", "H 0.743 0.084 -3.166", "H 1.336 -2.656 -1.793", "H 3.253 1.153 -1.142", "H 2.020 0.136 2.444", "H 1.609 3.128 -0.145", "H -0.631 0.928 -1.704", "H 1.112 -3.101 1.868", "H -2.661 2.966 0.782", "H 0.220 -2.112 2.667", "H 0.988 -1.106 0.824", "H -0.747 -2.618 0.751", "H -0.633 -2.971 -2.958", "H -0.273 -4.308 -2.270", "H -1.050 -2.895 -0.824", "H -1.892 -1.706 0.007", "H -2.576 4.662 2.018", "H -1.197 4.059 1.656"], "the products' complex": ["O 0.545 -0.671 -1.672", "Si 2.088 -0.473 -1.140", "O 3.143 -1.369 -1.998", "O 2.465 1.102 -1.276", "O 2.225 -0.921 0.427", "Si 0.560 1.827 1.793", "O 1.761 0.911 2.327", "O 1.009 2.742 0.532", "F 0.086 2.739 3.014", "O -1.388 0.913 -1.066", "P -1.974 0.839 0.376", "O -0.746 0.915 1.371", "O -2.806 2.150 0.535", "O -2.790 -0.361 0.689", "O 0.567 -2.587 1.754", "O -0.802 -2.981 -1.938", "O -1.710 -2.676 0.497", "O -1.221 4.128 -0.254", "H 0.140 -1.568 -1.803", "H 3.187 -1.269 -2.961", "H 1.979 1.773 -0.750", "H 2.089 0.207 1.708", "H 0.315 3.321 0.124", "H -0.635 0.275 -1.311", "H 0.915 -3.478 1.928", "H -2.321 2.981 0.237", "H 0.496 -2.164 2.627", "H 1.641 -1.621 0.819", "H -0.847 -2.647 1.033", "H -0.308 -3.810 -2.053", "H -1.445 -2.956 -2.666", "H -1.434 -2.817 -0.466", "H -2.157 -1.755 0.573", "H -1.315 4.985 0.194", "H -1.315 4.319 -1.202"], "saddle 4": ["O 2.215 -1.845 -1.509", "Si 1.794 -0.276 -1.310", "O 3.055 0.635 -1.769", "O 0.414 -0.053 -2.171", "O 1.340 -0.004 0.252", "Si 0.934 1.681 1.107", "O 1.382 2.366 -0.328", "O 1.962 1.292 2.327", "F 0.531 3.152 1.832", "O -1.699 1.065 -1.037", "P -1.904 0.678 0.469", "O -0.644 1.125 1.264", "O -3.078 1.556 0.972", "O -2.168 -0.784 0.669", "O 0.317 -1.835 1.485", "O 0.328 -3.624 -0.588", "O -1.904 -2.530 -1.132", "O -2.227 3.827 1.793", "H 3.112 -2.133 -1.276", "H 2.972 1.575 -1.527", "H 0.403 -0.148 -3.136", "H 1.311 3.330 -0.381", "H 2.461 0.469 2.222", "H -0.945 0.612 -1.521", "H -0.636 -1.591 1.431", "H -2.796 2.501 1.279", "H 0.388 -2.653 0.936", "H 0.899 -0.904 0.842", "H -2.044 -1.804 -0.399", "H -1.016 -3.027 -0.941", "H 0.446 -4.578 -0.723", "H -2.636 -3.171 -1.077", "H 1.064 -3.163 -1.055", "H -2.372 4.554 1.166", "H -1.256 3.710 1.833"]}, "run_times": ["search by a learned potential (OrbMol-v2) plus a model of solvation (35 atoms): 895 s on 32 vCPUs (AMD EPYC).", "convergence of saddles, with the descents to their ends, by B3LYP-D4 in C-PCM water, in PySCF, 4 runs (35 atoms): 1,217 to 2,872 s each on 16 vCPUs (AMD EPYC, Intel Xeon).", "relaxation of the lowest candidates by B3LYP-D4 in C-PCM water, in PySCF, 5 runs (35 atoms): 377 to 980 s each on 16 vCPUs (AMD EPYC).", "vibrations by B3LYP-D4 in C-PCM water, in PySCF, 18 runs (35 atoms): 801 to 1,364 s each on 32 vCPUs (AMD EPYC, Intel Xeon).", "def2-TZVPD single points in PySCF, in four functionals in SMD water, and in ωB97M-V also in C-PCM and a vacuum, 10 runs (35 atoms): 544 to 1,797 s each on 16 vCPUs (AMD EPYC, Intel Xeon).", "search by a learned potential (OrbMol-v2) plus a model of solvation, 4 runs (13 to 21 atoms): 104 to 1,065 s each on 16 vCPUs (AMD EPYC, Intel Xeon).", "relaxation of the lowest candidates by B3LYP-D4 in C-PCM water, in PySCF, 3 runs (14 to 21 atoms): 169 to 338 s each on 8 vCPUs (AMD EPYC).", "vibrations by B3LYP-D4 in C-PCM water, in PySCF, 4 runs (13 to 21 atoms): 157 to 357 s each on 16 vCPUs (AMD EPYC, Intel Xeon).", "def2-TZVPD single points in PySCF, in four functionals in SMD water, and in ωB97M-V also in C-PCM and a vacuum, 6 runs (8 to 21 atoms): 118 to 501 s each on 4 vCPUs (AMD EPYC, Intel Xeon).", "search by a learned potential (OrbMol-v2) plus a model of solvation, 2 runs (8 to 9 atoms): 161 to 208 s each on 4 vCPUs (AMD EPYC).", "relaxation of the lowest candidates by B3LYP-D4 in C-PCM water, in PySCF, 3 runs (8 to 13 atoms): 57 to 359 s each on 4 vCPUs (AMD EPYC).", "vibrations by B3LYP-D4 in C-PCM water, in PySCF, 2 runs (8 to 9 atoms): 62 to 79 s each on 4 vCPUs (AMD EPYC).", "ωB97M-V/def2-QZVPPD single point in SMD water, in PySCF, 8 runs (35 atoms): 410 to 544 s each on 32 vCPUs (AMD EPYC, Intel Xeon).", "ωB97M-V/def2-QZVPPD single point in SMD water, in PySCF (14 atoms): 176 s on 4 vCPUs (AMD EPYC).", "ωB97M-V/def2-QZVPPD single point in SMD water, in PySCF (21 atoms): 204 s on 8 vCPUs (AMD EPYC)."]}